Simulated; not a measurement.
{"formula": "MgBeTe2", "space_group": "P-4m2", "property": "refractive index and optical absorption", "method": {"name": "r²SCAN+rVV10 by independent particles, moved to HSE06's gap, without excitons, local fields, phonons or spin–orbit coupling", "program": "dft", "known_error": "In our tests on 54 crystals with direct gaps over 1.2 eV, it missed the refractive index measured below the gap by 3% on average, while Abbe numbers were about a quarter too high, and absorption near the edge was often only half the measured."}, "notes": ["If p, d or f levels of Te form a band edge, spin–orbit coupling mixes them, which can brighten a weak or forbidden transition, though not one that parity forbids, and can shrink the spread between polarisations.", "The onsets share the error of HSE06's gap. In our tests on 150 semiconductors to which it gave 1 to 4 eV, HSE06 missed the measured gap by 0.3 eV on average, and was up to about 1 eV too narrow in ionic ones.", "The remaining notes are on the crystal's structure and ground state.", "The gap in r²SCAN+rVV10 is typically 20 to 30% too narrow, by our tests.", "With spin–orbit coupling a gap in r²SCAN+rVV10 is usually too narrow, so it needn't be nearer the real one than the gap without."], "caution": "Some of these results are doubtful; see the notes after them.", "values": {"refractive_index_at_long_wavelengths": 2.45, "electronic_permittivity": 5.98, "refractive_index_at_589_nm": 2.59, "refractive_index_at_589_nm_by_polarisation": {"across c": 2.59, "along c": 2.6}, "birefringence_at_long_wavelengths": 0.013, "birefringence_at_589_nm": 0.014, "abbe_number": 13, "onset_of_direct_absorption_at_1_per_μm_eV": 3.34, "onset_above_band_gap_eV": 0.41, "onset_of_direct_absorption_at_10_per_μm_eV": 4.25, "direct_absorption_at_589_nm_per_μm": 0, "efficiency_of_an_ideal_solar_cell_0.5_μm_thick_by_direct_absorption_percent": 2.3}, "structure": {"cell": {"a": 4.203, "c": 6.247}, "sites": [["Mg", "1a", 0, 0, 0], ["Be", "1c", 0.5, 0.5, 0.5], ["Te", "2g", 0, 0.5, 0.2847]], "relaxed_in": "r²SCAN+rVV10", "starting_structure": "a calculated one from the Alexandria database"}, "ground_state": {"method": "r²SCAN+rVV10", "program": "dft", "energy_above_hull_meV_per_atom": 69, "magnetic_order": "none"}, "notes_on_the_results": {"notes": ["Every transition is moved up by 0.37 eV, which makes the least direct gap 2.93 eV, as in HSE06. That is also its band gap.", "The transition across r²SCAN+rVV10's least direct gap, at Γ, is weak: its Kane energy 2|p|²/m is 0.14 eV, as a mean over polarisations (0.22 across c and 0.00 along c). That is summed over the 2 transitions within about 0.03 eV of the lowest. The first transition at that point whose mean Kane energy is 1 eV or more lies 0.38 eV higher.", "Direct absorption that is under 1 per μm, but can still matter in a thick piece, begins at the least direct gap of 2.93 eV.", "Some polarisation reaches 1 per μm at 3.31 eV, and at 3.58 eV all of them do, a spread of 0.28 eV. By axis, it is first reached at 3.31 eV across c and 3.58 eV along c.", "Up to 10 eV, the mean ε₂, smoothed, has a peak of 20 at 5.4 eV.", "Sunlight (AM1.5G) offers 2.3 mA/cm² above the band gap of 2.93 eV, of which a film 500 nm thick on a mirror, with no reflection at its front, absorbs 0.9. With only the radiative loss of a perfect absorber with that gap, a film's efficiency would be 2.3%.", "Spin–orbit coupling, which is left out, narrows the least direct gap by 0.30 eV, and may move the onsets by as much. The Abbe number would be lower, with the edge so near to blue light. A solar cell's efficiency could be far from this one."]}, "run_times": {"this_property": ["HSE06 single point with band energies (4 atoms, 108 k-points, bands at 3 k-points): 16 s on 16 vCPUs (AMD EPYC).", "r²SCAN+rVV10 single point with independent-particle optics, 2 runs (4 atoms, 150 k-points): 11 s (1 k-point for the optics, 10 empty bands) and 23 s (21 empty bands) on 4 vCPUs (AMD EPYC).", "Together these used 6.5 vCPU-minutes."]}}